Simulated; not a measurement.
{"formula": "InSb", "space_group": "F-43m", "property": "a dopant's or impurity's charge states, levels and formation energy", "of": {"defect": "Bi on In's site"}, "series": ["Guests on In's site in InSb (F-43m)", "Bi on In's site in different crystals"], "results": {"r²SCAN+rVV10": {"method": {"name": "r²SCAN+rVV10 supercell at one k-point, searched from several starting structures in PBEsol, corrected for its size, and set against HSE06's band edges, with the energies of the states that are stable or nearly so from a larger supercell of 128 atoms at four k-points", "program": "VASP 6.6.1 for the supercells and the alignment of the band edges, and our DFT code for the host's permittivities, gap in HSE06 and competing phases, with our own scripts for the search, the relaxations and the size correction", "known_error": "As it's run here, against 16 measured levels of s and p elements on a site (12 in Si or Ge), this method was 0.09 eV off on average, or 7% of the gap (34% at worst), where guessing mid-gap is 31% off. That passed our mark. It gave no value for 2 more. For impurities of all sorts it missed our pass mark in Ge, since it lacked over a fifth of the levels and it often mistook the change from one guest to another: 29 levels were 24% of the gap off on average, and mostly too high. The tests of the method as it's run here weren't blind: the calculation, and our rules for which values count, were refined after results on those cases had been seen, though nothing was fitted to them. Formation energies were checked only for 8 interstitial 3d metals in Si, and were 0.43 eV (16%) from measured ones on average, and mostly too low.", "formation_energies": "They are VASP's, all lowered by 0.02 eV, which is our DFT code's difference from it on single points at a charge of +1, each with its own elements. That is because VASP's PAW files here are lighter."}, "values": {"host_band_gap_in_HSE06_eV": 0.36, "stable_charges": [1, 0], "further_charges_may_be_stable": true, "transition_levels": [{"charges": "+1/0", "above_valence_band_eV": null, "below_conduction_band_eV": null}], "formation_energy_with_fermi_level_at_valence_band_top_eV": {"+2": 0.8, "+1": 0.73, "0": null}, "formation_energy_with_fermi_level_in_mid_gap_eV": 0.92, "growth_for_these_energies": {"favours_the_defect": "most", "chemical_potentials_from_elements_at_0_K_eV": {"Bi": 0.0, "In": -0.38}, "in_equilibrium_with": ["solid BiSb from the Materials Project"]}, "unpaired_electrons": {"+1": 1}}, "bader_charges": {"method": "Bader's partition of r²SCAN+rVV10's density in our DFT code, on VASP's structures and spins, in units of e. They are usually much smaller than formal charges.", "by_the_cell's_charge": {"+1": {"guest": 0.31, "atom_that_it_replaces": 0.53, "nearest_neighbours": [{"element": "Sb", "count": 4, "mean_charge": -0.42, "in_the_perfect_crystal": -0.53}]}}}, "second_code": {"method": "Our DFT code repeated the stable states in r²SCAN+rVV10 as single points on VASP's structures and spins, with its own PAW files and its own energies of the elements. It then searched each for a lower electronic state, with the spin free and the atoms held. The structures, the band edges, any change in a larger supercell and any hydrogen-like estimate are taken from the first calculation, so those aren't checked.", "formation_energy_from_the_elements_in_mid_gap": {"VASP_eV": 1.31, "dft_eV": 1.29, "difference_as_percent": -1.5}, "search_by_charge": {"+1": "It found no state more than 0.05 eV lower."}}}, "HSE06": {"method": {"name": "HSE06 supercell at one k-point, with the atoms relaxed from where r²SCAN+rVV10 left them after a search in PBEsol, and corrected for its size, with r²SCAN+rVV10's changes of energy in a larger supercell of 128 atoms at four k-points", "program": "Our DFT code, after the semilocal runs in VASP 6.6.1, with our own scripts for the search, the relaxations and the size correction", "known_error": "As it's run here, against 18 measured levels of s and p elements on a site (13 in Si or Ge), this method was 0.08 eV off on average, or 9% of the gap (36% at worst), and mostly too high, where guessing mid-gap is 32% off. That passed our mark. For impurities of all sorts it missed our pass mark in Ge, since it lacked over a fifth of the levels and it often mistook the change from one guest to another: 30 levels were 24% of the gap off on average, and mostly too high. The tests of the method as it's run here weren't blind: the calculation, and our rules for which values count, were refined after results on those cases had been seen, though nothing was fitted to them."}, "values": {"host_band_gap_eV": 0.36, "stable_charges": [1, 0], "further_charges_may_be_stable": true, "transition_levels": [{"charges": "+1/0", "above_valence_band_eV": 0.36, "below_conduction_band_eV": 0.0}]}}, "DD-RSH-CAM": {"method": {"name": "DD-RSH-CAM supercell at one k-point, with the atoms relaxed from where r²SCAN+rVV10 left them after a search in PBEsol, and corrected for its size, with r²SCAN+rVV10's changes of energy in a larger supercell of 128 atoms at four k-points", "program": "Our DFT code, after the semilocal runs in VASP 6.6.1, with our own scripts for the search, the relaxations and the size correction", "known_error": "As it's run here, against 16 measured levels of s and p elements on a site (13 in Si or Ge), this method was 0.10 eV off on average, or 10% of the gap (42% at worst), and mostly too high, where guessing mid-gap is 31% off. That passed our mark. It gave no value for 2 more. For impurities of all sorts it missed our pass mark in Ge, since it lacked over a fifth of the levels and it often mistook the change from one guest to another: 30 levels were 23% of the gap off on average, and mostly too high. The tests of the method as it's run here weren't blind: the calculation, and our rules for which values count, were refined after results on those cases had been seen, though nothing was fitted to them."}, "values": {"host_band_gap_eV": 0.44, "stable_charges": [1, 0], "further_charges_may_be_stable": true, "transition_levels": [{"charges": "+1/0", "above_valence_band_eV": 0.37, "below_conduction_band_eV": 0.07}]}}}, "agreement": "The functionals r²SCAN+rVV10, HSE06 and DD-RSH-CAM agree that this defect can turn positive (a donor level), and that it is stable at a charge of +1 and 0. A level counts here however deep it is, and needn't dope the crystal. Further charges may be stable in each. The one level that can be compared is (+1/0): HSE06 and DD-RSH-CAM put it 100% and 84% of the way up their gaps, and differ by 16% of the gap. Levels that aren't settled in r²SCAN+rVV10 are left out of this comparison, and may differ more. These results aren't independent: the hybrids start from r²SCAN+rVV10's structures and spins, or from each other's, and try no other charge, and r²SCAN+rVV10 takes HSE06's band edges.", "formation_energy_from_the_elements_in_mid_gap": {"about": "The guest comes from its element at 0 K, and any atom that it replaces returns to its own, so no compound limits their chemical potentials. The Fermi level is in the middle of HSE06's gap, and each method has its own lowest charge there. The elements have r²SCAN's structures and magnetic orders in each method, but for weak moments and moves worth under 0.05 eV, and any change that r²SCAN found in a larger supercell is added in each. Unless it's noted otherwise, the r²SCAN and rev-vdW-DF2 values are VASP's, shifted by our DFT code's difference from it on single points in r²SCAN. The HSE06 value comes from the same code and supercells as its levels, with no dispersion forces. The rev-vdW-DF2 value comes from single points in VASP on r²SCAN's structures and spins, at each charge within 0.5 eV of the lowest in r²SCAN. HSE06's and rev-vdW-DF2's formation energies haven't been checked against measurements.", "r²SCAN+rVV10": {"program": "VASP, shifted towards our DFT code", "charge": 1, "energy_eV": 1.29}, "HSE06": {"program": "our DFT code", "charge": 1, "energy_eV": 1.37, "by_charge_with_fermi_level_at_valence_band_top_eV": {"+1": 1.19, "0": 1.55}}, "rev-vdW-DF2": {"program": "VASP, shifted towards our DFT code", "charge": 1, "energy_eV": 1.09}, "agreement": {"on_the_sign": "they agree", "spread_eV": 0.28, "spread_as_percent_of_the_mean_size": 22}}, "explaining_quantities": {"about": "These are for the first supercell, and the charges that came out stable, except those whose energy is only an estimate. Each functional relaxes from the last one's structure, and stops once it's predicted to gain under 8 meV more (16 in r²SCAN, after its first step), so distances may be a few hundredths of an Å off its own minimum, or still the last one's. One k-point can split bonds that should be equal, by as much as 6% for a soft centre in a narrow gap, and so a splitting of that size doesn't show a real distortion. A guest's move off its site may be false too. Orbitals are Kohn–Sham ones at the supercell's one k-point, which misses the band edges, and count from that functional's own valence-band top with no correction for the cell's charge, so they aren't transition levels. The nearest atoms needn't all be bonded.", "host_band_edges_on_r²SCAN+rVV10's_structure_with_the_mean_potentials_aligned": {"r²SCAN+rVV10": {"valence_band_top_eV": 0.0, "conduction_band_bottom_eV": 0.11}, "HSE06": {"valence_band_top_eV": -0.2, "conduction_band_bottom_eV": 0.16}}, "host_static_permittivity_in_HSE06_principal_values": [16.0, 16.0, 16.0], "r²SCAN+rVV10": {"moments_and_shares": "within VASP's atomic spheres", "nearest_atoms_of_the_replaced_atom_Å": {"Sb": [2.82, 2.82, 2.82, 2.82]}, "by_charge": {"+1": {"no_atom_moved_in_this_functional": true, "nearest_atoms_Å": {"Sb": [2.97, 2.97, 2.98, 2.98]}, "guest_off_its_site_Å": 0.01, "largest_move_of_a_host_atom_Å": 0.16, "the_cell's_moment_μB": 1, "moment_on_the_guest_μB": -0.01, "highest_filled_orbital": {"eV": -0.04, "percent_on_the_guest": 16}, "lowest_empty_orbital": {"eV": 0.28, "percent_on_the_guest": 17}}}}, "HSE06": {"moments_and_shares": "Hirshfeld's and Voronoi's, in our DFT code", "nearest_atoms_of_the_replaced_atom_Å": {"Sb": [2.82, 2.82, 2.82, 2.82]}, "by_charge": {"+1": {"no_atom_moved_in_this_functional": true, "nearest_atoms_Å": {"Sb": [2.97, 2.97, 2.98, 2.98]}, "guest_off_its_site_Å": 0.01, "largest_move_of_a_host_atom_Å": 0.16, "the_cell's_moment_μB": 1, "moment_on_the_guest_μB": 0.05, "highest_filled_orbital": {"eV": 0.05, "percent_on_the_guest": 10}, "lowest_empty_orbital": {"eV": 0.58, "percent_on_the_guest": 10}}, "0": {"nearest_atoms_Å": {"Sb": [2.96, 2.96, 3.01, 3.01]}, "guest_off_its_site_Å": 0.2, "largest_move_of_a_host_atom_Å": 0.29, "the_cell's_moment_μB": 0, "highest_filled_orbital": {"eV": 0.2, "percent_on_the_guest": 10}, "lowest_empty_orbital": {"eV": 1.54, "percent_on_the_guest": 5}}}}, "DD-RSH-CAM": {"moments_and_shares": "Hirshfeld's and Voronoi's, in our DFT code", "nearest_atoms_of_the_replaced_atom_Å": {"Sb": [2.82, 2.82, 2.82, 2.82]}, "by_charge": {"+1": {"no_atom_moved_in_this_functional": true, "nearest_atoms_Å": {"Sb": [2.97, 2.97, 2.98, 2.98]}, "guest_off_its_site_Å": 0.01, "largest_move_of_a_host_atom_Å": 0.16, "the_cell's_moment_μB": 1, "moment_on_the_guest_μB": 0.06, "highest_filled_orbital": {"eV": 0.06, "percent_on_the_guest": 10}, "lowest_empty_orbital": {"eV": 0.59, "percent_on_the_guest": 10}}, "0": {"no_atom_moved_in_this_functional": true, "nearest_atoms_Å": {"Sb": [2.96, 2.96, 2.99, 2.99]}, "guest_off_its_site_Å": 0.21, "largest_move_of_a_host_atom_Å": 0.29, "the_cell's_moment_μB": 0, "highest_filled_orbital": {"eV": 0.21, "percent_on_the_guest": 10}, "lowest_empty_orbital": {"eV": 1.54, "percent_on_the_guest": 6}}}}}, "structure": {"host": {"relaxed_in": "r²SCAN+rVV10", "relaxed_by": "our DFT code", "cell": {"a": 6.521}, "sites": [["In", "4a", 0, 0, 0], ["Sb", "4c", 0.25, 0.25, 0.25]], "starting_structure": "a measured one from the Crystallography Open Database"}, "defect_in_r²SCAN+rVV10": {"supercell_vectors_Å": [[9.781, 0.0, -9.781], [0.0, 9.781, -9.781], [9.781, 9.781, 0.0]], "the_16_nearest_atoms_from_the_guest_by_charge_Å": {"+1": [["Sb", 1.7, 1.73, 1.71], ["Sb", -1.7, 1.75, -1.7], ["Sb", -1.72, -1.68, 1.75], ["Sb", 1.75, -1.69, -1.72], ["In", -3.27, -3.27, -0.02], ["In", -3.27, -0.03, -3.27], ["In", -0.02, -3.27, -3.27], ["In", 3.29, -3.27, 0.04], ["In", 0.04, -3.27, 3.29], ["In", 3.28, -0.03, 3.29], ["In", 0.06, 3.31, -3.29], ["In", -0.04, 3.3, 3.3], ["In", -3.29, 3.31, 0.04], ["In", 3.3, 3.31, -0.03], ["In", 3.31, 0.05, -3.3], ["In", -3.3, 0.05, 3.31]]}}}, "notes": {"on all the methods": ["Charges from +2 to 0 were calculated, in a supercell of 54 atoms whose images lie 13.8 Å apart. There, at one mean-value k-point, away from Γ, VASP relaxed 30 defect structures with PBEsol, and then, with r²SCAN+rVV10, the best at each charge that the defect held. A relaxation stops, often at its first step in the second functional, once it is predicted to gain under 4 meV more in the first or 8 meV in the second (16 after its first step), and that gain is counted. One that runs out of steps may have up to 50 meV left. The size correction (after Kumagai and Oba) uses a static permittivity of 16.0, from our DFT code's perturbation theory with HSE06. That permittivity may not be converged. Of the structures in PBEsol, 20 began from random distortions, at charges of +2, +1 and 0. Where PBEsol left other forms near the best there, the lowest few were relaxed in r²SCAN+rVV10 too. That stage found no clearly lower state that is counted.", "Only the nearest neighbours are listed, so longer bonds may be left out.", "Every value leaves out spin–orbit coupling.", "The host was relaxed with its symmetry kept. On a coarser k-mesh that both codes took, VASP's gap with the supercell's PAW files differs from our DFT code's in HSE06 by +0.021 eV (+5.8%), and in DD-RSH-CAM by +0.098 eV (+22.5%). The conduction-band bottom is set by our DFT code's gap, so depths below it from VASP's cells would change by as much against VASP's own.", "DD-RSH-CAM's share of exact exchange comes from the electronic permittivity in HSE06, since r²SCAN nearly closes the gap, and wasn't made self-consistent. Fitted to the screening in the random-phase approximation on r²SCAN's bands, its inverse range is 1.12 Å⁻¹.", "Spin–orbit coupling closes the host's gap in r²SCAN, or nearly does, and may invert its bands, so that gap's change may understate how far the edges move.", "The search can still miss a lower structure. In 91 settled defects of a random sample, twelve further random starting structures at each charge that they held lowered the least energy at some Fermi level by over 0.1 eV in 11, in r²SCAN's first supercell. The median of those falls was 0.4 eV (17% of the gap), and the largest 1.9 eV. Counting unstable charges too, 27 of 424 states fell by over 0.1 eV. This record's values include no such further random structures.", "To scale any error here, 0.1 eV is 28% of this crystal's gap in HSE06. The tests and other runs of ours that the methods' notes cite mostly used earlier builds of the programs."], "on r²SCAN+rVV10": ["Aligned by the mean electrostatic potential, HSE06's valence-band top lies 0.20 eV below r²SCAN+rVV10's, and its conduction-band bottom 0.05 eV above r²SCAN+rVV10's, whose gap is 0.11 eV with the supercell's settings. Spin–orbit coupling is left out, and may narrow that gap by up to a few tenths of an eV. Unless it is said below, a deep level stays put while those edges move, so its depth changes by that edge's shift.", "With r²SCAN+rVV10, VASP also relaxed the states that are stable or nearly so in a larger supercell, of 128 atoms whose images lie 18.4 Å apart, and corrected them likewise. That changed their energies by +0.01 eV at +1 and +0.06 eV at 0. In that cell they and the perfect crystal were last relaxed with four k-points in place of one, which by itself changed their energies by up to 0.03 eV. One more state was run in that cell, but at a charge of +2, a filled level lies too near an empty one there to be sure that it holds its electrons, so its energy is less sure. The results include those changes, while the structures are the first cell's. Any other charge takes the change of the nearest one that was repeated. Counting from the valence-band top, the first cell alone gave (+1/0) at 0.33 eV.", "The level (+1/0) isn't given: a further electron may well be held like the one before it, but this method can't show how deeply. It isn't known whether the defect can turn negative.", "At a charge of +1, with one unpaired electron and 75% of the atoms' spin on four Sb, it has 4 Sb at 2.97 Å, where In had 4 Sb at 2.82 Å.", "Spin–orbit coupling is left out, and could move a level in the 6p shell of Bi by half an eV or more, though hardly one in its 6s shell. No sure result came of the search for a distortion that traps an electron at a charge of +2, so a lower state at a charge of +1 may have been missed.", "These further numbers aren't settled. By r²SCAN+rVV10's own states, at +2, +1 and 0, (+1/0) lies 0.02 eV inside the conduction band. At a charge of +1 the search for a trapped electron found one that is bound by 0.22 eV, but its level reached the gap's other edge, where this method can't follow it.", "These numbers aren't settled, and are only for information. With the Fermi level at the valence-band top, the formation energy came out at 1.09 eV or less at a charge of 0. A bound isn't a run's energy, but that of the next charge with a weakly bound carrier added.", "The chemical potentials rest on energies at 0 K in r²SCAN+rVV10, by our DFT code, of the elements, the host and any competing phases, each relaxed within its symmetry and searched for lower magnetic states in small cells. Those phases were picked from lists of known and predicted crystals by earlier calculations and learned potentials' estimates, so one may have been missed. Unmeasured cells that seem to be only the host with a little of the guest weren't counted.", "The formation energy depends only on the difference between the two chemical potentials, and other pairs may give the same.", "The potentials depend on a compound of which our lists have no measured structure. If it isn't really so stable, the defect would usually cost less."], "on HSE06": ["Our DFT code then relaxed the perfect cell and three of the defect's structures in HSE06, on the same lattice but without dispersion forces. The perfect cell's atoms hardly moved. The valence-band top is the perfect cell's highest level, moved by HSE06's step from its k-point to the true top, and the gap of 0.4 eV is HSE06's by our DFT code. Spin–orbit coupling is left out, and may narrow that gap by up to a few tenths of an eV.", "At each structure's end our DFT code searched for a lower electronic state, with the net spin free. The atoms were held in that search, so it can miss a state that is lower only once they have moved. For the states that count it found none more than 0.03 eV lower.", "With r²SCAN+rVV10, VASP also relaxed the states that are stable or nearly so in a larger supercell, of 128 atoms whose images lie 18.4 Å apart, and corrected them likewise. That changed their energies by +0.01 eV at +1 and +0.06 eV at 0. In that cell they and the perfect crystal were last relaxed with four k-points in place of one, which by itself changed their energies by up to 0.03 eV. One more state was run in that cell, but at a charge of +2, a filled level lies too near an empty one there to be sure that it holds its electrons, so its energy is less sure. HSE06 wasn't run in that cell, and its energies at those charges are given the same changes. Any other charge takes the change of the nearest one that was repeated.", "As the Fermi level rises through the gap, the defect's charge goes from +1 to 0. (+1/0) lies 0.36 eV above the valence-band top and 0.00 eV below the conduction-band bottom. No negative state was found to be stable in the gap.", "Counting from the valence-band top, the study from r²SCAN+rVV10's energies, in the same gap, has (+1/0) not settled.", "At a charge of +1, with one unpaired electron and 63% of the atoms' spin on four Sb, it has 4 Sb at 2.97 Å, where In had 4 Sb at 2.82 Å. At a charge of 0, it has 4 Sb at 2.96 to 3.01 Å, where In had 4 Sb at 2.82 Å.", "The defect's own relaxation in HSE06 gained 0.00 eV at +2, 0.00 eV at +1 and 0.01 eV at 0.", "Spin–orbit coupling is left out, and could move a level in the 6p shell of Bi by half an eV or more, though hardly one in its 6s shell. No run was made at a negative charge, since the search stops where PBEsol shows no level of the defect's own for more electrons, so such a state isn't ruled out. No sure result came of the search for a distortion that traps an electron at a charge of +2, so a lower state at a charge of +1 may have been missed."], "on DD-RSH-CAM": ["Our DFT code then relaxed the perfect cell and three of the defect's structures in DD-RSH-CAM, on the same lattice but without dispersion forces. The perfect cell's atoms hardly moved. The valence-band top is the perfect cell's highest level, moved by DD-RSH-CAM's step from its k-point to the true top, and the gap of 0.4 eV is DD-RSH-CAM's by our DFT code. Spin–orbit coupling is left out, and may narrow that gap by up to a few tenths of an eV. DD-RSH-CAM's share of exact exchange falls from 100% at short range to 7% at long range, which is the inverse of the crystal's electronic permittivity, and is half way between at 0.4 Å.", "At each structure's end our DFT code searched for a lower electronic state, with the net spin free. The atoms were held in that search, so it can miss a state that is lower only once they have moved. For the states that count it found none more than 0.03 eV lower.", "With r²SCAN+rVV10, VASP also relaxed the states that are stable or nearly so in a larger supercell, of 128 atoms whose images lie 18.4 Å apart, and corrected them likewise. That changed their energies by +0.01 eV at +1 and +0.06 eV at 0. In that cell they and the perfect crystal were last relaxed with four k-points in place of one, which by itself changed their energies by up to 0.03 eV. One more state was run in that cell, but at a charge of +2, a filled level lies too near an empty one there to be sure that it holds its electrons, so its energy is less sure. DD-RSH-CAM wasn't run in that cell, and its energies at those charges are given the same changes. Any other charge takes the change of the nearest one that was repeated.", "As the Fermi level rises through the gap, the defect's charge goes from +1 to 0. (+1/0) lies 0.37 eV above the valence-band top and 0.07 eV below the conduction-band bottom. No negative state was found to be stable in the gap.", "Counting from the valence-band top, the study from r²SCAN+rVV10's energies, in HSE06's gap of 0.4 eV, has (+1/0) not settled.", "At a charge of +1, with one unpaired electron and 62% of the atoms' spin on four Sb, it has 4 Sb at 2.97 Å, where In had 4 Sb at 2.82 Å. At a charge of 0, it has 4 Sb at 2.96 to 2.99 Å, where In had 4 Sb at 2.82 Å.", "The defect's own relaxation in DD-RSH-CAM gained 0.00 eV at +2, 0.00 eV at +1 and 0.00 eV at 0.", "Spin–orbit coupling is left out, and could move a level in the 6p shell of Bi by half an eV or more, though hardly one in its 6s shell. No run was made at a negative charge, since the search stops where PBEsol shows no level of the defect's own for more electrons, so such a state isn't ruled out. No sure result came of the search for a distortion that traps an electron at a charge of +2, so a lower state at a charge of +1 may have been missed."]}, "run_times": ["HSE06 single point, with a search for lower states, in our DFT code (54 atoms): 195 s on 8 vCPUs (AMD EPYC).", "HSE06 relaxation, with a search for lower states, in our DFT code, 4 runs (54 atoms): 96 to 1,364 s each on 8 vCPUs (AMD EPYC, Intel Xeon).", "HSE06 band edges of the host in our DFT code (2 atoms): 6 s on 16 vCPUs (AMD EPYC).", "DD-RSH-CAM single point, with a search for lower states, in our DFT code (54 atoms): 255 s on 8 vCPUs (AMD EPYC).", "DD-RSH-CAM relaxation, with a search for lower states, in our DFT code, 4 runs (54 atoms): 141 to 637 s each on 8 vCPUs (AMD EPYC).", "DD-RSH-CAM band edges of the host in our DFT code (2 atoms): 6 s on 16 vCPUs (AMD EPYC).", "HSE06 single point of a reference in our DFT code, 2 runs (1 to 2 atoms): 15 to 16 s each on 8 vCPUs (AMD EPYC).", "r²SCAN+rVV10 single point, with a search for lower states, in our DFT code, 2 runs (54 atoms): 46 to 110 s each on 8 vCPUs (AMD EPYC).", "r²SCAN+rVV10 single point of a reference in our DFT code, 2 runs (1 to 2 atoms): 3 to 13 s each on 8 vCPUs (AMD EPYC, Intel Xeon)."]}